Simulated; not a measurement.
{"formula": "Pd2ZnIn", "space_group": "Fm-3m", "property": "relaxed structure and formation energy", "method": {"name": "r²SCAN", "program": "dft", "known_error": "On alloys and other crystals with few anions or none in our tests, it missed measured formation enthalpies by 0.05 eV per atom and volumes by 1.5% on average. Its competing phases and elements may have used any of our builds. Put on one zero, their energies agreed within 0.13 meV per atom in nine of ten, but about one magnetic run in fifty ended in another state."}, "notes": ["A learned potential took the relaxation's first steps, and DFT finished it. No distortion of lower symmetry was looked for, except any that an order of spins or orbitals brings, so the crystal may be unstable against one.", "The hull is built from a list of measured and predicted phases of these elements, in the same method. Most of those were relaxed by a learned potential and then loosely by DFT, which in a few left the potential's cell as it was.", "In our tests the cohesive energies of 22 transition metals missed by 0.4 eV per atom on average, and a compound carries its elements' errors in proportion.", "The states at the Fermi level are averaged over about 0.1 eV.", "The formation energy is relative to fcc Pd (ferromagnetic in r²SCAN, unlike the real metal; the moments lower that metal by about 10 meV per Pd atom), hcp Zn and tetragonal In.", "Our list of phases has no other structure of this formula, so none was compared.", "The relaxed crystal is itself among the listed phases, one from the Materials Project."], "structure": {"cell": {"a": 6.316}, "sites": [["Pd", "8c", 0.25, 0.25, 0.25], ["Zn", "4a", 0, 0, 0], ["In", "4b", 0.5, 0.5, 0.5]], "relaxed_in": "r²SCAN", "before_relaxation": {"source": "a calculated one from the Alexandria database", "space_group": "Fm-3m", "cell": {"a": 6.383}, "sites": [["Pd", "8c", 0.25, 0.25, 0.25], ["Zn", "4a", 0, 0, 0], ["In", "4b", 0.5, 0.5, 0.5]]}}, "values": {"formation_energy_eV_per_atom": -0.558, "energy_above_hull_meV_per_atom": 27, "cohesive_energy_eV_per_atom": 3.58, "band_gap_eV": 0.0, "states_at_fermi_level_per_eV_per_atom": 0.34, "unenhanced_sommerfeld_coefficient_mJ_per_K2_per_mol_of_atoms": 0.8, "density_g_per_cm3": 10.36, "volume_Å3_per_atom": 15.75, "magnetic_order": "none", "dimensions_of_bonding": 3, "is_polar": false, "nearest_neighbours_Å": {"Pd–In": 2.73, "Pd–Zn": 2.73}, "neighbours": {"Pd": "4 In at 2.73 Å, 4 Zn at 2.73 Å and 6 Pd at 3.16 Å", "Zn": "8 Pd at 2.73 Å and 6 In at 3.16 Å", "In": "8 Pd at 2.73 Å and 6 Zn at 3.16 Å"}, "lowest_mixture_of_other_formulas": [{"formula": "PdZn", "space_group": "P4/mmm", "share_of_atoms": 0.5, "formation_energy_eV_per_atom": -0.596, "structure_is_from": "the Materials Project"}, {"formula": "Pd13In9", "space_group": "P-3m1", "share_of_atoms": 0.262, "formation_energy_eV_per_atom": -0.588, "structure_is_by_analogy": true}, {"formula": "Pd2In3", "space_group": "P-3m1", "share_of_atoms": 0.238, "formation_energy_eV_per_atom": -0.556, "structure_is_from": "the Materials Project"}], "energy_above_that_mixture_meV_per_atom": 27}, "notes_on_the_results": {"notes": ["No lower state came from starting with parallel spins."]}, "run_times": {"relaxation_and_ground_state": ["The learned potential PET-MAD, first guess at the structure, which DFT may not use (4 atoms): 10 s on 4 vCPUs (Intel Xeon).", "r²SCAN single point, 4 runs (4 atoms): from 5 s (8×8×8 k-mesh, spin-polarised, light settings) to 6 s (5×5×5 k-mesh, spin-polarised) on 4 vCPUs (AMD EPYC), summing to 21 s.", "r²SCAN relaxation, 2 runs (4 atoms): 8 s (9×9×9 k-mesh, 5 steps) and 15 s (15×15×15 k-mesh, 4 steps) on 4 vCPUs (AMD EPYC).", "r²SCAN single point with band energies (4 atoms, 9×9×9 k-mesh, bands at 132 k-points): 8 s on 4 vCPUs (AMD EPYC).", "Together these used 4.1 vCPU-minutes."]}}